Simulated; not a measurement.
{"formula": "LiBF4", "space_group": "P3_121", "property": "Bader charges", "method": {"name": "r²SCAN, with Bader's analysis of the density", "program": "our DFT code", "known_error": "In our tests on over 100 crystals, our DFT code's and VASP's mean charges of an element differed by 0.01 e in the median, and by about 0.3 e at most, in perchlorates, where our DFT code's match a calculation with all the electrons."}, "notes": ["A Bader charge is not an oxidation state: in a salt it's usually smaller, and in an alloy it also counts how the atoms share the space.", "Our own script averages the atoms' charges, and gives any maximum of the density on a bond between two like atoms of a non-metal or metalloid to those atoms.", "The remaining notes are on the crystal's structure and ground state.", "The gap of a halide in r²SCAN is typically 25 to 35% too narrow, by our tests."], "values": {"mean_charges_e": {"Li": 0.92, "B": 2.52, "F": -0.86}, "mean_basin_volumes_Å3": {"Li": 3.1, "B": 1.0, "F": 16.8}}, "structure": {"cell": {"a": 4.815, "c": 10.917}, "sites": [["Li", "3a", 0.4557, 0, "1/3"], ["B", "3b", 0.45, 0, "5/6"], ["F", "6c", 0.0889, 0.6628, 0.2657], ["F", "6c", 0.1529, 0.7418, 0.7983]], "relaxed_in": "r²SCAN", "starting_structure": "a measured one from the Crystallography Open Database"}, "ground_state": {"method": "r²SCAN", "program": "our DFT code", "energy_above_hull_meV_per_atom": 5, "magnetic_order": "none"}, "notes_on_the_results": {"notes": ["The basins leave out 3% of the cell, where the density is under 0.001 electrons per bohr³.", "The remaining notes are on the crystal's structure and ground state.", "The crystal lies 5 meV per atom above another structure of this formula, one from our own calculations in space group Cmcm."]}, "run_times": {"this_property": ["Our DFT code, r²SCAN single point with Bader charges (18 atoms, 243 k-points): 27 s on 4 vCPUs (AMD EPYC)."]}}